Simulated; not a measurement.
{"kind": "the pinning of a ferroelectric domain wall by a point defect", "material": "GaN", "phase": "wurtzite (P6₃mc), whose non-polar parent has flat hexagonal layers. That phase is assumed, and needn't be the stable one, nor switch in practice", "condition": "on its own relaxed lattice", "wall": "180° wall on (10-10), the zigzag inversion boundary IDB*", "defect": "Ge in place of Ga, with a charge of +1", "site": "at (0.333, 0.667, 0) of the non-polar parent's cell", "method": "Plane-wave PAW DFT at 0 K, with no applied field and no zero-point energy, in our DFT code, whose builds are named with the runs below. The main method is r²SCAN+rVV10, on whose forces the structures were relaxed. The periodic cell has 216 sites and two walls, and is 25 Å long. Its vectors are held at the clean cell's, midway through a step. The defect repeats every 9.5 Å along the wall, one to 99 Å², and every energy is for that area. A uniform background balances its charge, with no correction. Its images make a charged sheet, whose field can attract a wall that is more polarisable than a domain. One wall was put at 4 places, 2.8 Å apart. At each, the defect began on its own site, wherever the switching had carried that, and its diffusion wasn't searched. Deep in a domain the defect lies 7.3 Å or more from either wall. Each time DFT relaxed it, the learned potential PET-MAD then relaxed 11 shaken copies, and DFT tried the lowest other forms that it found, and those from the wall's other places, if any. A wall's stated distance leaves out any slide or lean of under a fifth of a step. At its lowest place, the host's moves and any empty site count from a clean cell whose wall lies only about there, which can shift them by 0.1 Å or more. A climbing elastic band joins each place to the next. It began on the clean wall's path, and on another too where PET-MAD found a lower one from other orders of the moving rows. The wall was held flat, so that all the rows of atoms in one plane reverse together, and PET-MAD proposed the band's steps. A wall that moves row by row meets lower barriers. The values in r²SCAN, PBEsol, LDA and HSE06 are single points on the main method's structures, stretched to each one's own lattice, which tend to agree better than separate relaxations would. Our DFT code's energies are on a shifted 2×2×1 k-mesh, at a cutoff of 540 eV (510 in HSE06). Its search for lower electronic states was on for each of those points, which were closed shells, without spin.", "numerical_checks": "For 55 cases in AlN, GaN and ZnO, a cell of 1.5 or 2 times the area, with longer columns, changed 54 bindings by 0.012 eV on average (7% of their mean size, and 0.15 eV at most, though some under 0.04 eV rose by half or more), and one by 0.22 eV, or 46% (GaN's N vacancy with a charge of +3, which took another form in the wider cell). But the barrier through the defect, less the clean wall's, fell in 46 of the 47 that have one, on average by about 100% of its mean size, and in nine enough to change its sign. For three defects in PbTiO₃, at 2.25 times the area, those two changes were 27% and 87%. For six at HfO₂'s Pbca wall, at twice the area, they were 7% and 104%, and for a charged vacancy the second changed sign. At another of HfO₂'s (010) walls three bindings fell by 8 to 38%, most for a charged vacancy that had held the wall partway through a step. So barriers, and such bindings, hold only for the cell that is named. Other walls of fluorites, and the niobates, hadn't been compared so. In 16 cases VASP's bindings on the same structures differed by 4% on average. Three times as many shaken copies changed none of 15 defects in AlN, HfO₂ and PbTiO₃ by over 1 meV, but shakes can miss a lower form altogether. Only fluorites can have had such starts, and the method says if they did. ", "series": ["The 180° wall on (10-10), the zigzag inversion boundary IDB*, in GaN, on its own relaxed lattice, with a defect at (0.333, 0.667, 0) of the non-polar parent's cell, in a supercell of 216 sites, changing the defect"], "lab_check": "No measured barrier or binding energy was found, nor any directly measured wall energy, so those are unchecked. The main method met five of six marks on walls' structure and gap, which were set beforehand. At GaN's (10-10) wall one domain's Ga layers lie 7.5 pm along c from the other's N layers, against a measured 8 ± 1 (7% less), and the wall expands by 4.7 pm, against 0 ± 4, which is the miss (1.7% of the planes' spacing; Labat et al., doi:10.1021/acsnano.5b03857). That plane is lower than (11-20), as is seen. The gap there is unchanged within 0.4%, where luminescence suggests a fall of 0.55% (arXiv:1607.04036). That met its mark only barely, so small changes of a gap shouldn't be trusted. In GaN with 31% Sc, the steps between facing columns are 2% larger for the metals, and 15% smaller for N, than those imaged in a film that its authors modelled at that share (arXiv:2312.08645).", "frame": "The wall lies in the xy plane, with the domain A above it and B below, and a step moves it upwards, so that B grows. From the non-polar parent, A's cations are shifted against its anions towards +x, and B's towards −x, and at a 90° wall both towards +z as well. A row is a line of atoms along x.", "meanings": "The binding energy is how far the lowest of the wall's places lies below the defect deep in the domain that it prefers. It's about zero or negative for a defect that repels the wall. The highest climb is the largest rise from any place to a later one as the wall passes, where steps beyond those calculated are taken to have the clean barrier.", "binding_energy_eV": {"r²SCAN+rVV10": 0.106, "r²SCAN": 0.105, "PBEsol": 0.1, "LDA": 0.104, "HSE06": 0.105}, "energy_deep_in_B_less_that_deep_in_A_eV": {"r²SCAN+rVV10": 0.0, "r²SCAN": 0.0, "PBEsol": 0.0, "LDA": 0.0, "HSE06": 0.0}, "clean_wall's_barrier_eV": {"r²SCAN+rVV10": 3.439, "r²SCAN": 3.418, "PBEsol": 3.305, "LDA": 3.459, "HSE06": 3.425}, "barrier_of_the_step_through_the_defect_upwards_and_downwards_eV": {"r²SCAN+rVV10": [3.562, 3.704], "r²SCAN": [3.546, 3.685], "PBEsol": [3.372, 3.504], "LDA": [3.52, 3.658], "HSE06": [3.567, 3.708]}, "highest_climb_to_pass_the_defect_upwards_and_downwards_eV": {"r²SCAN+rVV10": [3.598, 3.704], "r²SCAN": [3.58, 3.685], "PBEsol": [3.435, 3.504], "LDA": [3.593, 3.658], "HSE06": [3.603, 3.708]}, "agreement": "The methods agree on the sign of the defect's binding energy to the wall, and span 6% of the largest value. The methods agree on the sign of the barrier of the step through the defect, as the mean of its two directions, less the clean wall's, and span 38% of the largest value. The methods agree on the sign of the highest climb to pass the defect, in the harder direction, less the clean wall's barrier, and span 30% of the largest value.", "as_the_wall_passes": {"states": ["defect deep in A", "wall 3.7 Å below the defect", "top of band 1", "wall 0.9 Å below the defect", "top of band 2", "wall 1.8 Å above the defect", "top of band 3", "wall 4.6 Å above the defect", "defect deep in B"], "energies_eV": {"r²SCAN+rVV10": [0.0, 0.032, 3.403, 0.037, 3.598, -0.106, 3.474, -0.015, 0.0], "r²SCAN": [0.0, 0.033, 3.384, 0.035, 3.58, -0.105, 3.454, -0.015, 0.0], "PBEsol": [0.0, 0.03, 3.268, 0.031, 3.403, -0.1, 3.334, -0.014, 0.0], "LDA": [0.0, 0.03, 3.42, 0.034, 3.554, -0.104, 3.489, -0.014, 0.0], "HSE06": [0.0, 0.033, 3.394, 0.036, 3.603, -0.105, 3.462, -0.015, 0.0]}}, "in_r²SCAN+rVV10": {"clean_wall_energy_mJ_per_m2": 343, "single_domain": {"lattice_Å": {"a": 3.177, "c": 5.174}, "change_of_polarisation_as_the_wall_passes_by_Berry_phases_µC_per_cm2": 268.4}, "deep_in_A": {"Ge in place of Ga": {"distances_to_the_nearest_counter_ions_Å": [1.88, 1.88, 1.88, 1.89, 3.23], "Bader_charge": 2.07}, "furthest_move_of_a_host_atom": "N, by 0.07 Å"}, "deep_in_B": {"Ge in place of Ga": {"distances_to_the_nearest_counter_ions_Å": [1.88, 1.88, 1.88, 1.89, 3.23], "Bader_charge": 2.07}, "furthest_move_of_a_host_atom": "N, by 0.07 Å"}, "at_the_lowest_of_the_wall's_places": {"Ge in place of Ga": {"distances_to_the_nearest_counter_ions_Å": [1.86, 1.86, 1.88, 1.88, 3.24], "Bader_charge": 2.09}, "furthest_move_of_a_host_atom": "N, by 0.07 Å"}}, "from_the_last_filled_level_to_the_first_empty_one_on_the_k-mesh_deep_in_A_deep_in_B_and_at_the_lowest_place_eV": {"about": "The charged sheet bends the bands across this cell, which can narrow these by 1 eV or more, and in a squat cell its images can widen them. So they're neither the crystal's gap nor a lone defect's level.", "r²SCAN+rVV10": [3.1, 3.1, 3.1], "HSE06": [3.92, 3.92, 3.92], "with_the_walls_and_no_defect": {"r²SCAN+rVV10": 3.28, "HSE06": 4.11}}, "structure_in_r²SCAN+rVV10": {"about": "The atoms within 3.9 Å of the defect at the lowest of the wall's places, in Å from it.", "atoms": ["Ge 0.000 0.000 0.000", "N 0.608 1.537 0.852", "N 0.609 -1.537 0.852", "N -1.880 0.000 -0.009", "N 0.614 0.000 -1.778", "Ga -2.568 -1.605 0.886", "Ga -2.568 1.605 0.886", "Ga -0.006 -3.189 -0.012", "Ga 2.601 0.000 -1.846", "Ga -0.006 3.189 -0.012", "Ga -0.010 -1.607 -2.763", "Ga -0.010 1.607 -2.763", "Ga 2.632 1.586 0.880", "Ga 2.633 -1.586 0.880", "Ga -2.596 0.000 -1.872", "N 3.238 0.000 -0.009", "Ga 0.691 -1.580 2.843", "Ga 0.691 1.581 2.843", "N 0.058 0.000 3.710", "N -1.939 3.177 -0.014", "N -1.939 -3.177 -0.014", "N 0.637 3.177 -1.838", "N 0.637 -3.177 -1.838", "N -1.952 1.589 -2.755", "N -1.952 -1.589 -2.755"]}, "run_times": ["r²SCAN+rVV10 relaxation of the unit cell in our DFT code, with starts or steps proposed by the learned potential PET-MAD, and its Berry phases (4 atoms): 25 s on 8 vCPUs (AMD EPYC).", "r²SCAN+rVV10 relaxations and elastic bands of a clean wall in our DFT code, with starts or steps proposed by the learned potential PET-MAD (36 atoms): 317 s on 8 vCPUs (AMD EPYC).", "r²SCAN+rVV10 single points in our DFT code, with a search for lower electronic states (36 atoms): 57 s on 8 vCPUs (AMD EPYC).", "r²SCAN+rVV10 relaxations and elastic bands of the clean wall in the defect's cell, in our DFT code, with starts or steps proposed by the learned potential PET-MAD (216 atoms): 1,372 s on 32 vCPUs (AMD EPYC).", "r²SCAN+rVV10 relaxations of the defect with the wall at one place, in our DFT code, with starts or steps proposed by the learned potential PET-MAD, 6 runs (216 atoms): 127 to 236 s each on 16 vCPUs (AMD EPYC).", "r²SCAN+rVV10 relaxations in our DFT code, where the defect's forms at the wall's places differed, from each other's: 5 s on 16 vCPUs (AMD EPYC).", "r²SCAN+rVV10 elastic bands of one step of the wall, in our DFT code, with starts or steps proposed by the learned potential PET-MAD, 3 runs (216 atoms): 953 to 1,352 s each on 16 vCPUs (AMD EPYC).", "r²SCAN+rVV10 single points in our DFT code, with a search for lower electronic states, 2 runs (216 atoms): 288 to 684 s each on 16 vCPUs (AMD EPYC, Intel Xeon).", "r²SCAN relaxation of the unit cell in our DFT code, with starts or steps proposed by the learned potential PET-MAD, and its Berry phases (4 atoms): 25 s on 8 vCPUs (AMD EPYC).", "r²SCAN single points in our DFT code, with a search for lower electronic states, 2 runs (216 atoms): 179 to 638 s each on 16 vCPUs (AMD EPYC, Intel Xeon).", "PBEsol relaxation of the unit cell in our DFT code, with starts or steps proposed by the learned potential PET-MAD, and its Berry phases (4 atoms): 22 s on 8 vCPUs (AMD EPYC).", "PBEsol single points in our DFT code, with a search for lower electronic states, 2 runs (216 atoms): 154 to 339 s each on 16 vCPUs (AMD EPYC).", "LDA relaxation of the unit cell in our DFT code, with starts or steps proposed by the learned potential PET-MAD, and its Berry phases (4 atoms): 28 s on 8 vCPUs (AMD EPYC).", "LDA single points in our DFT code, with a search for lower electronic states, 2 runs (216 atoms): 149 to 480 s each on 16 vCPUs (AMD EPYC).", "HSE06 relaxation of the unit cell in our DFT code, with starts or steps proposed by the learned potential PET-MAD (4 atoms): 28 s on 8 vCPUs (AMD EPYC).", "HSE06 single points in our DFT code, with a search for lower electronic states, 2 runs (216 atoms): 109 to 197 s each on one H200."]}